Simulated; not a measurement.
{"formula": "CuInCl4", "space_group": "I-4", "property": "electric field gradients and quadrupole couplings", "method": {"name": "r²SCAN+rVV10", "program": "dft", "known_error": "In our tests on 74 crystals, 83 quadrupole couplings of various elements lay typically 10% from the measured ones, and within 25% four times in five, though small ones can be far off."}, "notes": ["The gradients are for atoms at rest. Vzz is the tensor's principal value of largest size. A coupling is the size of eQVzz/h, for the isotope's tabulated quadrupole moment Q (Stone, IAEA, INDC(NDS)-0833, 2021).", "Spin–orbit coupling is left out, which can move the gradients at and beside In. In our tests it moved some heavy elements' by next to nothing, and Bi's in Bi₂Se₃ by over half.", "The remaining notes are on the crystal's structure and ground state.", "r²SCAN binds monovalent Cu in halides too weakly against divalent Cu and the metal, by 0.3 to 0.5 eV for each Cu atom in our tests against measurement. So it makes the real CuCl, CuBr and CuI unstable, and halides with less Cu too stable.", "r²SCAN+rVV10 puts Cu's and Ag's filled d levels too high, so such a compound's gap is typically 1 to 2 eV too narrow, and can close."], "structure": {"cell": {"a": 5.277, "c": 10.815}, "sites": [["Cu", "2a", 0, 0, 0], ["In", "2c", 0, 0.5, 0.25], ["Cl", "8g", 0.2636, 0.2427, 0.1214]], "relaxed_in": "r²SCAN+rVV10", "starting_structure": "a calculated one, made by putting other elements into a structure from the Materials Project or the Crystallography Open Database and relaxing it with the learned potential PET-OMat"}, "values": {"sites": {"Cu": {"Vzz_1e21_V_per_m2": -0.95, "asymmetry": 0.0, "Vzz_axis": "along c", "isotope": "63Cu", "quadrupole_coupling_size_MHz": 5.07, "highest_NQR_line_MHz": 2.53}, "In": {"Vzz_1e21_V_per_m2": -0.67, "asymmetry": 0.0, "isotope": "115In", "quadrupole_coupling_size_MHz": 12.4, "highest_NQR_line_MHz": 2.07}, "Cl": {"Vzz_1e21_V_per_m2": 15.1, "asymmetry": 0.72, "isotope": "35Cl", "quadrupole_coupling_size_MHz": 29.8, "highest_NQR_line_MHz": 16.1}}}, "ground_state": {"method": "r²SCAN+rVV10", "program": "dft", "energy_above_hull_meV_per_atom": 75, "magnetic_order": "none"}, "notes_on_the_results": {"notes": ["By Löwdin's projections, Cu's d orbitals hold 9.88 electrons, and dxy + dx²−y² − (dxz + dyz)/2 − dz² is −0.01, with z along the axis of Vzz. These counts move charge from anions to cations, so they compare only between sites with like neighbours, and to about 0.03 electron. A positive imbalance makes Vzz more positive, but uneven p orbitals, which aren't counted, often outweigh it."]}, "run_times": {"this_property": ["r²SCAN+rVV10 single point with electric field gradients (6 atoms, 245 k-points): 17 s on 4 vCPUs (AMD EPYC).", "r²SCAN+rVV10 single point (6 atoms, 245 k-points): 24 s on 4 vCPUs (Intel Xeon).", "Together these used 2.7 vCPU-minutes."]}}